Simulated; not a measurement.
{"title": "Si₃H₈(g) → SiH(SiH₃)₂* + H*, at two neighbouring top atoms (bare Si and bare Si) on otherwise H-covered Si(111)", "sort": "dissociative adsorption", "process": "epitaxy on Si from the vapour, or its doping, pretreatment or contamination", "equation": "Si₃H₈(g) → SiH(SiH₃)₂* + H*", "surface": "H-covered Si(111): unreconstructed. Each dangling bond bears H, except at the reacting site. The site is two neighbouring top atoms (Si and Si), which are bare. What it costs to uncover a site isn't counted. In the equation, * marks a group on the surface.", "molecules": ["trisilane"], "series": [{"series": "dissociative adsorption, as the face changes (reaction: Si₃H₈(g) → SiH(SiH₃)₂* + H*; crystal: Si; cover of the other sites: H)", "what_changes": "the face", "here": "(111), at two neighbouring top atoms (bare Si and bare Si)"}, {"series": "dissociative adsorption, as the reaction changes (crystal: Si; face: (111); cover of the other sites: H; at two neighbouring top atoms (bare Si and bare Si))", "what_changes": "the reaction", "here": "Si₃H₈(g) → SiH(SiH₃)₂* + H*"}], "method": {"slab": "The slab has 8 atomic layers, and was built at the bulk's r²SCAN+rVV10 lattice constants. Its lowest two layers are held, as is the underside's ending of H. The top's reconstruction and cover were chosen, and weren't tested against others. For this record DFT relaxed all but the 27 held atoms of the slab's 88 (Si₇₂H₁₆), in a periodic cell of 11.53 by 11.53 Å at 120° (1.15 nm²) that is 30 Å high.", "dft": "Plane-wave PAW DFT in our DFT code, with a cutoff of 510 eV (around which the plane waves fade out), a 2×2 mesh of k-points shifted from Γ by 0.5 and 0.5 of a step, Gaussian smearing of 0.02 eV and a dipole correction. Each gas is one molecule in a box, at the same cutoff. Structures were converged on r²SCAN+rVV10's own forces, to 0.03 eV/Å unless a doubt says otherwise, by our optimiser, in which a learned potential only chooses the next point. Each energy is then a single point with a search for lower electronic states, magnetic ones included. The values in HSE06-D3(BJ), rev-vdW-DF2 and RPBE are such single points on r²SCAN+rVV10's structures, and not those methods' own minima or saddles. RPBE has no dispersion term, so can put a state that dispersion binds, as it does a large adsorbed molecule, far too high.", "search": "Paths were searched with the potential PET-MAD (PET-MAD-S 1.6, learned from r²SCAN without spin), with D3(BJ) added. From 2 choices of reacting atoms it relaxed 305 poses with the bonds half made, tried to climb from 24 of them to saddles, and drove the bonds from 30 other starts, and found 31 paths, repeats included. 2 of the lowest paths were then tried in DFT. The record gives one that runs downhill from the gas if there is one, and otherwise the lowest, preferring those without side reactions. Each saddle has a negative curvature in DFT, and was followed down on both sides. A lower path, or another reaction altogether, may exist. Any barrier between the gas and the path's start wasn't searched for in DFT.", "zero_point_terms": "They are harmonic, from the vibrations of 18 atoms at and around the reacting bonds, with all the others held. Each is for r²SCAN+rVV10's own states, and needn't suit a method whose value is between others."}, "known_errors": ["This sort of step missed our check against measurements. Against 3 measured activation energies of hydrides' and HCl's sticking on Si(001) and Ge(001), with zero-point terms added and the lowest of our mechanisms for each, r²SCAN+rVV10 was off by 0.33 eV on average (98% of their mean size), and too low in each. On the same structures the error was 0.26 eV (77%) in HSE06-D3(BJ), 0.21 eV (62%) in rev-vdW-DF2, 0.19 eV (57%) in RPBE. An apparent activation energy of sticking is only a rough measure of the saddle's energy from the gas.", "In 94 random steps of this kind, a second search with two to four times the tries found a path more than 0.1 eV lower, or one with no barrier, in 6, where barriers averaged 1.0 eV. Six slower ones hadn't ended, and neither search can find a mechanism that wasn't among its routes.", "On our structures, mostly of non-metals, VASP's single points repeated 133 of r²SCAN+rVV10's barriers to 0.008 eV on average (1% of their mean size), and 159 reaction energies to 0.012 eV (1%). A finer k-mesh moved such values by under 0.01 eV on average (under 1%), and by 0.17 eV at most.", "Energies are electronic ones, extrapolated to no smearing, with no zero-point, thermal or entropy terms and no spin–orbit coupling. They hold for this slab and coverage, and the slab's size wasn't varied for this case."], "doubts": ["Some of these results are doubtful; see the notes after them."], "reacting_bonds": {"site_and_mechanism": "SiH(SiH₃)₂ goes to a surface Si atom and H to the other", "bonds_to_form": ["Si89–Si5", "H98–Si1"], "bonds_to_break": ["Si89–H98"]}, "outcome": "One saddle was found on the path.", "values": [{"quantity": "barrier", "definition": "The energy of the saddle less that of the adsorbed complex. The path itself starts 0.03 eV above the latter, and no barrier between those two was calculated.", "eV": null}, {"quantity": "saddle's energy from the gas", "definition": "The energy of the saddle less that of the reactants apart. It's negative where the saddle lies below the gas's level.", "eV": null}, {"quantity": "reverse barrier", "definition": "The energy of the saddle less that of the path's end.", "eV": null}, {"quantity": "largest rise", "definition": "Each method's own largest rise from one state to a later one, between the reactants and the products, among the states that it calculated. In r²SCAN+rVV10 it's from the adsorbed complex to the saddle.", "eV": null}, {"quantity": "adsorption energy", "definition": "The energy of the adsorbed complex less that of the reactants apart. It's negative where the gas binds, before it reacts. Only places near the reacting sites were searched.", "eV": {"r²SCAN+rVV10": -0.39, "HSE06-D3(BJ)": -0.63, "rev-vdW-DF2": -0.66, "RPBE": 0.15}, "agreement": "The slab's 3 methods with dispersion agree on the sign, and span 0.27 eV, or 69% of r²SCAN+rVV10's value. RPBE, without dispersion, has the opposite sign to r²SCAN+rVV10.", "zero_point_term_to_add_eV": {"r²SCAN+rVV10": 0.01}}, {"quantity": "reaction energy", "definition": "The energy of the path's end less that of the reactants apart. It's negative where the step releases energy. The product is the minimum in which this path ends, and may not be the lowest.", "eV": {"r²SCAN+rVV10": -2.7, "HSE06-D3(BJ)": -2.97, "rev-vdW-DF2": -2.74, "RPBE": -1.89}, "agreement": "The slab's 3 methods with dispersion agree on the sign, and span 0.27 eV, or 10% of r²SCAN+rVV10's value. RPBE, without dispersion, has the same sign as r²SCAN+rVV10.", "zero_point_term_to_add_eV": {"r²SCAN+rVV10": 0.06}}], "notes": ["No rate is given, since the barrier or the vibrations that were calculated don't support one.", "HSE06-D3(BJ)'s values are less sure, since the program warned of the saddle (dispersion reference change)."], "states": {"about": "All of these are r²SCAN+rVV10's, unless a key names another method. An atom's number is its place in the cell, and a bonded neighbour is any atom within about 1.3 times the sum of the covalent radii, which at a saddle can be a mere contact. Energies count from the surface before the step, with any arriving gas far away. An imaginary wavenumber is from DFT's curvature along a direction that the optimiser's model gave, so its size is a lower limit. Stiff vibrations are the harmonic ones above 1300 cm⁻¹, of the atoms around the reacting bonds alone. Bader's charges are left out where their basins were doubtful, and on a slab with covalent bonds between like atoms, where their signs can mislead. Löwdin's are on another scale, and are too positive by the electrons that their orbitals miss, as their mean shows. Atoms' moments are Hirshfeld's. A slab's gap and edges are those of the whole thin slab at its k-points, surface states and underside included, so they aren't the material's own. Those points omit Γ, so they can overstate even the slab's gap, and serve only to compare states. Where a molecule has no bound empty level, its LUMO is a state of its box. The dipole is the whole cell's, and is positive where its positive end is on top.", "in_order": [{"state": "the surface before the step", "is": "a minimum", "bonded_neighbours_Å": {"Si1": "Si10 2.33, Si14 2.33, Si13 2.33", "Si5": "Si18 2.33, Si14 2.33, Si17 2.33"}, "loewdin_charges_e": {"Si1": 0.03, "Si5": 0.03, "mean of all atoms": 0.04}, "moments_muB": {"cell": 0.0, "Si1": -0.58, "Si5": 0.58}, "gap_eV": {"r²SCAN+rVV10": 1.05, "HSE06-D3(BJ)": 1.42}, "band_edges_from_the_vacuum_eV": {"r²SCAN+rVV10": {"highest_filled": -5.02, "lowest_empty": -3.98}, "HSE06-D3(BJ)": {"highest_filled": -5.24, "lowest_empty": -3.82}}, "dipole_e_Å": -0.02}, {"state": "the arriving gas", "is": "a molecule of Si₃H₈", "lengths_Å": {"Si89–H98": 1.49}, "stiff_vibrations_per_cm": [2191, 2198, 2209, 2213, 2217, 2218, 2220, 2222], "bonded_neighbours_Å": {"Si89": "H99 1.49, H98 1.49, Si90 2.34, Si94 2.34", "H98": "Si89 1.49"}, "loewdin_charges_e": {"Si89": 0.24, "H98": -0.06, "mean of all atoms": 0.05}, "homo_lumo_gap_eV": {"r²SCAN+rVV10": 6.35, "HSE06-D3(BJ)": 6.88}}, {"state": "the adsorbed complex", "is": "a minimum off the path, the lowest that was found with the gas whole, which may lie at another site", "energy_eV": -0.39, "lengths_Å": {"Si89–H98": 1.56, "H98–Si5": 1.77, "Si89–Si5": 3.17}, "stiff_vibrations_per_cm": [1841, 2159, 2209, 2212, 2230, 2243, 2247, 2268], "bonded_neighbours_Å": {"Si5": "H98 1.77, Si14 2.33, Si17 2.34, Si18 2.34", "Si89": "H99 1.49, H98 1.56, Si94 2.34, Si90 2.34", "H98": "Si89 1.56, Si5 1.77"}, "loewdin_charges_e": {"Si5": 0.25, "Si89": 0.32, "H98": -0.09, "mean of all atoms": 0.04}, "gap_eV": {"r²SCAN+rVV10": 0.88, "HSE06-D3(BJ)": 1.27}, "dipole_e_Å": 0.33, "other_bonds_since_the_reactants": "Si5–H98 formed"}, {"state": "the path's start", "is": "a minimum", "energy_eV": -0.36, "lengths_Å": {"Si89–Si5": 4.28, "H98–Si1": 1.77, "Si89–H98": 1.56}}, {"state": "the saddle", "is": "a saddle", "energy_eV": -0.27, "lengths_Å": {"Si89–Si5": 3.4, "H98–Si1": 1.76, "Si89–H98": 1.63}, "angles_deg": {"H98–Si89–Si5": 68, "Si89–H98–Si1": 170}, "imaginary_wavenumber_per_cm": 58, "stiff_vibrations_per_cm": [1485, 2189, 2193, 2206, 2208, 2214, 2227, 2249], "bonded_neighbours_Å": {"Si1": "H98 1.76, Si14 2.32, Si13 2.34, Si10 2.35", "Si5": "Si14 2.33, Si17 2.36, Si18 2.38", "Si89": "H99 1.48, H98 1.63, Si90 2.34, Si94 2.35", "H98": "Si89 1.63, Si1 1.76"}, "loewdin_charges_e": {"Si1": 0.2, "Si5": -0.18, "Si89": 0.27, "H98": -0.1, "mean of all atoms": 0.04}, "gap_eV": {"r²SCAN+rVV10": 0.88, "HSE06-D3(BJ)": 1.19}, "dipole_e_Å": 0.11}, {"state": "the path's end", "is": "a minimum", "energy_eV": -2.7, "lengths_Å": {"Si89–Si5": 2.36, "H98–Si1": 1.49, "Si89–H98": 4.12}, "stiff_vibrations_per_cm": [2158, 2171, 2195, 2201, 2210, 2215, 2222, 2224], "bonded_neighbours_Å": {"Si1": "H98 1.49, Si10 2.34, Si13 2.34, Si14 2.35", "Si5": "Si17 2.35, Si14 2.35, Si18 2.36, Si89 2.36", "Si89": "H99 1.49, Si94 2.34, Si90 2.34, Si5 2.36", "H98": "Si1 1.49"}, "loewdin_charges_e": {"Si1": 0.15, "Si5": 0.04, "Si89": 0.08, "H98": -0.06, "mean of all atoms": 0.04}, "gap_eV": {"r²SCAN+rVV10": 1.26, "HSE06-D3(BJ)": 1.67}, "dipole_e_Å": -0.03}]}, "structures": {"about": "Positions in Å of the reacting groups and the atoms that hold them, with the vacuum along +z. The slab is periodic in its plane, so two bonded atoms may be printed a cell apart. The minima and saddles are r²SCAN+rVV10's.", "the path's start": "Si1 0.04 2.25 17.33; Si5 1.93 5.56 18.06; Si10 0.00 -0.05 16.90; Si13 -1.96 3.36 16.85; Si14 1.98 3.48 16.94; Si17 0.12 6.60 16.94; Si18 3.75 6.59 16.95; Si89 0.31 2.44 20.50; Si90 -0.50 4.36 21.56; H91 -0.01 5.61 20.95; H92 -1.99 4.30 21.56; H93 -0.02 4.24 22.97; Si94 -0.48 0.49 21.52; H95 0.05 -0.73 20.87; H96 0.00 0.55 22.93; H97 -1.96 0.49 21.51; H98 -0.30 2.40 19.06; H99 1.78 2.42 20.29", "the saddle": "Si1 0.07 2.28 17.38; Si5 1.90 5.46 17.93; Si10 0.00 -0.03 16.96; Si13 -1.95 3.35 16.86; Si14 2.00 3.42 16.81; Si17 0.07 6.60 16.95; Si18 3.76 6.59 16.98; Si89 0.69 3.54 20.45; Si90 -0.05 5.57 21.37; H91 -0.01 6.73 20.45; H92 -1.43 5.40 21.89; H93 0.86 5.81 22.52; Si94 -0.48 1.76 21.44; H95 0.10 0.47 20.96; H96 -0.43 1.79 22.93; H97 -1.90 1.83 21.00; H98 0.24 2.97 18.99; H99 2.14 3.30 20.59", "the path's end": "Si1 -0.01 2.21 17.64; Si5 1.92 5.55 17.73; Si10 0.00 -0.01 16.88; Si13 -1.93 3.33 16.90; Si14 1.92 3.34 16.92; Si17 0.00 6.65 16.92; Si18 3.84 6.65 16.91; Si89 2.12 5.55 20.08; Si90 1.37 7.43 21.26; H91 1.90 8.72 20.77; H92 -0.11 7.47 21.24; H93 1.82 7.23 22.67; Si94 1.14 3.79 21.28; H95 1.70 2.46 20.94; H96 1.42 4.06 22.72; H97 -0.33 3.77 21.09; H98 -0.04 2.17 19.13; H99 3.59 5.44 20.34"}, "notes_on_the_results": {"doubts": ["Another proposed path, which might be lower, came to nothing in DFT. The path has a hump, at which no saddle was found."]}, "run_times": ["relaxations with the learned potential PET-MAD and D3(BJ) (88 atoms): 55 s on 8 vCPUs (AMD EPYC).", "r²SCAN+rVV10 relaxation in our DFT code, with the learned potential PET-MAD choosing the steps, 12 runs (88 to 99 atoms): 64 to 882 s each on 16 vCPUs (AMD EPYC, Intel Xeon).", "r²SCAN+rVV10 single point in our DFT code, with a search for lower electronic states, 15 runs (88 to 99 atoms): 125 to 567 s each on 16 vCPUs (AMD EPYC, AMD EPYC 9755, Intel Xeon).", "search for the step's paths with the learned potential PET-MAD and D3(BJ), 2 runs (99 atoms): 1,245 to 2,789 s each on 16 vCPUs (AMD EPYC).", "r²SCAN+rVV10 relaxation of a molecule in our DFT code, with the learned potential PET-MAD choosing the steps (11 atoms): 22 s on 8 vCPUs (AMD EPYC).", "r²SCAN+rVV10 single point of a molecule in our DFT code, with a search for lower electronic states (11 atoms): 31 s on 8 vCPUs (AMD EPYC).", "r²SCAN+rVV10 search for saddles and their ends in our DFT code, with the learned potential PET-MAD choosing the steps, 2 runs (99 atoms): 4,134 to 7,788 s each on 16 vCPUs (AMD EPYC).", "search for the lowest product with the learned potential PET-MAD and D3(BJ) (99 atoms): 438 s on 16 vCPUs (AMD EPYC).", "rev-vdW-DF2 single point of a molecule in our DFT code, with a search for lower electronic states (11 atoms): 13 s on 8 vCPUs (AMD EPYC).", "RPBE single point of a molecule in our DFT code, with a search for lower electronic states (11 atoms): 8 s on 8 vCPUs (AMD EPYC).", "HSE06-D3(BJ) single point of a molecule in our DFT code, with a search for lower electronic states (11 atoms): 28 s on 8 vCPUs (AMD EPYC).", "rev-vdW-DF2 single point in our DFT code, with a search for lower electronic states, 3 runs (88 to 99 atoms): 74 to 140 s each on 16 vCPUs (AMD EPYC).", "RPBE single point in our DFT code, with a search for lower electronic states, 3 runs (88 to 99 atoms): 51 to 96 s each on 16 vCPUs (AMD EPYC, Intel Xeon).", "HSE06-D3(BJ) single point in our DFT code, with a search for lower electronic states (88 atoms): 16 s on one H200.", "HSE06-D3(BJ) single point in our DFT code, with a search for lower electronic states, 2 runs (99 atoms): 22 to 26 s each on one H100.", "r²SCAN+rVV10 force constants by finite differences in our DFT code, 6 runs (88 to 99 atoms): 896 to 2,643 s each on 16 vCPUs (AMD EPYC, Intel Xeon).", "r²SCAN+rVV10 force constants by finite differences in our DFT code (11 atoms): 328 s on 8 vCPUs (AMD EPYC).", "rev-vdW-DF2 single points on 3 structures in our DFT code, with a search for lower electronic states (99 atoms): 178 s on 16 vCPUs (AMD EPYC).", "RPBE single points on 3 structures in our DFT code, with a search for lower electronic states (99 atoms): 365 s on 16 vCPUs (Intel Xeon).", "HSE06-D3(BJ) single points on 3 structures in our DFT code, with a search for lower electronic states (99 atoms): 47 s on one H100."]}